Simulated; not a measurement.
{"formula": "Cr2RhC", "space_group": "R3m", "property": "optical response and colour of a metal", "method": {"name": "r²SCAN", "program": "dft", "known_error": "In our tests on 21 metals, its reflectance near 633 nm missed the measured one by 4 percentage points in the median, but by 19 to 28 in copper, TiN and AuAl₂, and in an earlier test by 38 in VN."}, "notes": ["The spectrum is that of independent particles, without local fields or spin–orbit coupling. The free electrons' damping isn't calculated, but taken as 0.1 eV. The transitions between bands are smeared by 0.1 eV, and their lifetimes, which would smooth peaks and dips, are left out.", "A reflectance is a flat surface's at normal incidence, and the colour is that of its mirror reflection in daylight. They and ε are means over polarisations. The film is free-standing and has that mean ε, and the sunlight is AM1.5G. The sphere is far smaller than the wavelength, and a value for a range is a mean over photon energy.", "These are the figures of the magnetic order that is given, and can change much with that order. The plasma energy and colour can be far off if the moments are false. Its magnetic order, with its orbitals, has less symmetry than the structure, and so adds to any difference between polarisations. Domains, or warmth, would average that part out.", "The lowest plasmon is taken as the first energy at which ε₁ rises through zero with an ε₂ under 2, or under 5 if that zero is sharp. The strongest peak of energy loss can lie far higher. Over 8 eV ε₁ often grazes zero, so the plasmon can be many eV wide, and another zero could have counted. Its energy hasn't been tested against measurement.", "The remaining notes are on the crystal's structure and ground state.", "r²SCAN puts the magnetic metals Cr, Fe and Co too low in energy beside many of their compounds, so one that has been made can seem unstable, most of all where that element is among its competing phases.", "r²SCAN can give a metal moments that are too large, or that the real one lacks, and can choose the wrong order."], "caution": "The crystal's structure or ground state is in some doubt; see the notes after the results.", "structure": {"cell": {"a": 2.795, "c": 19.411}, "sites": [["Cr", "3a", 0, 0, 0], ["Cr", "3a", 0, 0, 0.2155], ["Rh", "3a", 0, 0, 0.442], ["C", "3a", 0, 0, 0.6059]], "relaxed_in": "r²SCAN", "starting_structure": "a calculated one from the Alexandria database"}, "values": {"unscreened_plasma_energy_of_free_electrons_eV": 3.47, "polarisation_of_plasmon_and_onset": "across c", "lowest_plasmon_eV": 11.56, "interband_onset_eV": null, "reflectance_percent": {"450 nm": 63, "550 nm": 66, "633 nm": 68, "650 nm": 68}, "permittivity_at_633_nm": {"ε1": -11, "ε2": 34}, "interband_ε2": {"0.5 eV": 120, "0.75 eV": 79, "1 eV": 62, "1.25 eV": 53, "1.5 eV": 50, "2 eV": 33, "3 eV": 16, "5 eV": 9.0}, "plasmonic_quality_−ε1/ε2_at_633_nm": 0.31, "colour_CIELAB": {"L*": 85, "a*": 0, "b*": 3, "C*": 3}, "sunlight_absorbed_by_an_opaque_piece_percent": 32, "daylight_through_a_10_nm_film_percent": 14, "width_of_hyperbolic_range_eV": null, "absorption_of_a_small_sphere_in_water_um2_per_um3": {"400 to 700 nm": 11, "700 to 1350 nm": 2.8}, "mean_interband_ε2_from_800_to_2500_nm": 69}, "ground_state": {"method": "r²SCAN", "program": "dft", "energy_above_hull_meV_per_atom": 71, "magnetic_order": "antiferromagnetic"}, "notes_on_the_results": {"notes": ["The free electrons' plasma energy is 3.47 eV (3.9 across c and 2.4 along c). The plasmon is given for light polarised across c, where the crystal conducts best. With the transitions between bands, the lowest plasmon lies at 11.56 eV, where that polarisation's ε₁ rises through zero and ε₂, with the free electrons' part, is 1.5.", "For light polarised across c, the ε₂ of the transitions between bands is already over 1 at 0.3 eV, the lowest energy that is looked at, so no onset is given. A clear window, in which it stays under 1 just above the plasmon, is looked for only where the plasmon lies under 5 eV.", "At 633 nm, depending on the polarisation, the reflectance runs from 67 to 70%, a contrast of 4 points by the unrounded values.", "The absorption of a small sphere of it in water has no strong, clear peak between 0.5 and 5 eV, but rises to 61 μm² per μm³ by 5 eV. The sphere's plasmon needs ε₁ near −3.5 and a small ε₂.", "From 0.3 eV, the lowest energy that is looked at, to 1.68 eV, ε₁ is negative for one polarisation and positive for another. But to count as hyperbolic it has to be larger in size than ε₂ in both, and no such range is 0.05 eV wide. Within that stretch it comes nearest at 0.42 eV, where ε is −40 + 157i across c and 32 + 125i along c.", "The order of its spins splits polarisations that the structure makes alike, so its contrast between polarisations and any hyperbolic range may owe something to that order, and aren't given as values.", "The remaining notes are on the crystal's structure and ground state.", "In its magnetic order, a distortion shifts atoms by up to 0.04 Å, which is averaged out in the structure that is given."]}, "run_times": {"this_property": ["r²SCAN single point with independent-particle optics (8 atoms, 3,136 k-points, 111 bands, k·p interpolation between the k-points, spin-polarised): 5.3 min on 16 vCPUs (AMD EPYC)."]}}